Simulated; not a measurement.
{"formula": "KTb2CuS4", "space_group": "Cmcm", "property": "large polarons", "method": {"name": "r²SCAN, by Fröhlich's model and Feynman's solution of it, from the band masses, the Born charges and the vibrations at Γ", "program": "our DFT code", "known_error": "In our tests on six simple semiconductors and halides, the electrons' coupling lay within 20% of the value that follows from measurements in five (listed by Devreese, arXiv:cond-mat/0004497) and was half of it in CuCl (whose measured phonon we took from memory), and holes, edges of d or f bands and compounds of Pb, Bi or Po weren't tested; none of those tests used our PAW files with 4f in the core."}, "notes": ["With 4f held in the core, the band edges are those of the other electrons, and the real crystal may have a 4f level between them.", "Masses are in electron masses, at the polar phonons' energy from each band edge, and α is the Fröhlich coupling. The model leaves out short-range forces, which can trap a carrier whatever its α.", "Here k is in the reciprocal vectors of the cell that is given.", "The remaining notes are on the crystal's structure and ground state.", "Tb is calculated as trivalent, with its 4f electrons held in the core, so their moment and levels are left out. Its PAW file is pslibrary's, regenerated with an added f projector that was set by agreement with VASP.", "r²SCAN puts Cu's and Ag's filled d levels too high, so such a compound's gap is typically 0.6 to 1.1 eV too narrow, and can close."], "caution": "Some of these results are doubtful; see the notes after them.", "values": {"electron_frohlich_coupling": 1.87, "electron_polaron_binding_meV": 61, "electron_polaron_mass_m_e": 1.0, "hole_frohlich_coupling": 2.08, "hole_polaron_binding_meV": 69, "hole_polaron_mass_m_e": 1.4, "mean_longitudinal_polar_phonon_meV": 32}, "structure": {"cell": {"a": 3.96, "b": 13.501, "c": 13.713}, "sites": [["K", "4c", 0, 0.1085, 0.25], ["Tb", "8f", 0, 0.3655, 0.0628], ["Cu", "4c", 0, 0.8369, 0.25], ["S", "4a", 0, 0, 0], ["S", "4c", 0, 0.4303, 0.25], ["S", "8f", 0, 0.2632, 0.6121]], "relaxed_in": "r²SCAN", "starting_structure": "a measured one from the Crystallography Open Database"}, "ground_state": {"method": "r²SCAN", "program": "our DFT code", "energy_above_hull_meV_per_atom": 0, "magnetic_order_without_4f_moments": "none"}, "notes_on_the_results": {"notes": ["ε∞ is 5.86 and ε₀ is 14.1, and 1/ε∞ − 1/ε₀, as a mean over directions, is 0.0992. The longitudinal polar modes that screen most lie between 17 and 39 meV.", "Electrons, at the zone-boundary point k = (0, 1, 0): the conductivity mass is 0.65, and α uses ⟨√m⟩² = 0.79. Summed over the polar modes, α is 1.87, and with a mean phonon of 32 meV the length √(ħ/2mω) is 12.3 Å. The polaron is bound by 60.8 meV, and its mass is 1.0. With the band's anisotropy, the coupling is taken to add to the polaron's mass as α = 2.30 would in a round band. By direction and band, the masses run from about 0.31 to 2.4 or more, so one mass stands for them only roughly.", "Holes, at Γ: the conductivity mass is 0.79, and α uses ⟨√m⟩² = 0.99. Summed over the polar modes, α is 2.08, and with a mean phonon of 32 meV the length √(ħ/2mω) is 11.0 Å. The polaron is bound by 68.6 meV, and its mass is 1.4. With the band's anisotropy, the coupling is taken to add to the polaron's mass as α = 2.66 would in a round band. By direction and band, the masses run from about 0.36 to 3.1 or more, so one mass stands for them only roughly.", "With so narrow a calculated gap, ε∞ and a light band's mass can be far off, and the polarons' values with them."]}, "run_times": {"this_property": ["Our DFT code, r²SCAN DFPT Γ-point phonons, permittivity and Born charges with their ground state (16 atoms, 80 k-points, 320-point k-mesh for the field's response in a reduced basis): 13 min on 16 vCPUs (AMD EPYC).", "Our DFT code, r²SCAN single point with band energies, 2 runs (16 atoms, 24 k-points, bands at 56 k-points): 9 s each on 16 vCPUs (AMD EPYC).", "Together these used 3.5 vCPU-hours."]}}